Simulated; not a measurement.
{"title": "On amorphous AlOF, one Al atom takes 1 py", "sort": "ligand addition", "process": "A model of a step in thermal atomic layer etching. Materials and reagents are varied systematically, so this pair needn't be a known or workable etch.", "surface": "amorphous AlOF. The reacting atom is one of the top Al atoms, chosen for its bonds to F. As prepared it has 4 F and 2 O as neighbours, of which 1 F is terminal. But the starting surface here is a rebuilt form that a search found, 0.21 eV below the prepared one in r²SCAN+rVV10, in which the Al atom has 4 F and 2 O as neighbours. An O and an F have also traded sites about 5 Å from that atom, which gives 0.05 eV of that gain.", "notation": "Each energy is that of its equation's right side less the left, so it's negative where energy is released. What isn't in square brackets is a gas. py is pyridine.", "series": [{"series": "On fluorides and fluorinated surfaces, a metal atom takes 1 py", "what_changes": "the surface", "here": "amorphous AlOF"}, {"series": "On amorphous AlOF, one Al atom takes 1 of a neutral base", "what_changes": "the ligand", "here": "py"}, {"series": "On amorphous AlOF, one Al atom takes one py after another", "what_changes": "their number", "here": 1}], "method": {"slab": "The slab is the lowest of 16 melts that were quenched within about 25 ps by the learned potential PET-MAD with D3(BJ). Both its sides were relaxed in r²SCAN+rVV10 before its lowest atoms were held. For this record DFT relaxed all but the 50 held atoms of the slab's 108 (Al₃₆O₃₆F₃₆), in a periodic cell of 11.80 by 11.80 Å at 90° (1.39 nm²) that is 30 Å high.", "dft": "Plane-wave PAW DFT in our DFT code, with a cutoff of 570 eV (around which the plane waves fade out), the Γ point alone, Gaussian smearing of 0.02 eV and a dipole correction. Each gas is one molecule in a box, at the same cutoff. Structures were converged on r²SCAN+rVV10's own forces, to 0.03 eV/Å unless a doubt says otherwise, by our optimiser, in which a learned potential only chooses the next point. Each energy is then a single point with a search for lower electronic states, magnetic ones included. The values in HSE06-D3(BJ), rev-vdW-DF2, RPBE and ωB97M-V are such single points on r²SCAN+rVV10's structures, and not those methods' own minima or saddles. RPBE has no dispersion term, so can put a state that dispersion binds, as it does a large adsorbed molecule, far too high.", "search": "Each changed surface was searched with the potential PET-MAD-S 1.6, learned from r²SCAN without spin, with D3(BJ) added, in 432 to 672 relaxations from random starts, short hot dynamics, ligands placed anew and hops of anions. Only forms in which every ligand is whole and bonded to the reacting atom, and no other metal atom has moved by over 1.6 Å, were counted. Those counts include a deeper search, from new starts and with more moves of anions, for the starting surface, the surface with 1 py on its Al atom and the surface without its Al atom and 3 F. The prepared surface stays the start unless DFT puts another form over 0.1 eV lower. A further search began from a form of the state before that DFT had relaxed. The vacancy was also searched without the limit on moves. More starts were then made from these states' forms and their relatives' (with other ligands, or more or fewer, on this slab or a like one), and most were first relaxed and ranked with a second learned potential. Such a start led DFT to the given form of [the starting surface], [the surface with 1 py on its Al atom], [the surface without its Al atom and 3 F] and [the surface without its Al atom and 3 F, with its other metal atoms free to change sites]. This record's counts and times leave out that ranking, and the starts that weren't kept. Molecules' shapes and spins were searched with the learned potential OrbMol-v2. DFT relaxed the lowest one or few of each, and its own lowest is given. A lower form may exist."}, "known_errors": ["This sort of step hasn't been checked against measurements on surfaces.", "A search with twice the effort and another seed led DFT to a form of one of the changed surfaces over 0.1 eV lower in 11 of 46 repeated cases (by up to 1.33 eV). Those repeats were made without any deeper search. On halides, slabs with 1.5 to 2.1 times the atoms changed 12 cases' energies by 0.076 eV on average (2.1% of their mean size), and by at most 0.22. VASP, on the same structures and where it found the same total moments, changed 26 cases' energies by 0.035 eV on average (1.3% of their mean size), and by at most 0.18. A finer k-mesh changed 24 cases' energies by 0.007 eV on average (0.2% of their mean size), and by at most 0.08.", "With two or more ligands on the atom, one search alone can miss a far lower form. ", "Molecules and crystals passed our check of the changes between like cases, against measured or tabulated enthalpies, which include the vibrations that these energies lack. r²SCAN+rVV10's mean errors, with their shares of the enthalpies' mean size, were 0.17 eV (5%) for 19 sublimations of halides, 0.10 eV (9%) for 13 gaseous dimers and adducts, 0.31 eV (33%) for 9 gas reactions that each exchange two to four F for Cl (half of it from InF₃ alone) and 0.33 eV (35%) for 4 reactions that form gaseous acetylacetonates. In the first two groups its values mostly lie above the enthalpies. On r²SCAN+rVV10's structures the four shares were 4, 8, 50 and 52% in HSE06-D3(BJ); 11, 10, 39 and 46% in rev-vdW-DF2; 43, 42, 41 and 53% in RPBE; 4, 5, 35 and 24% in ωB97M-V.", "Energies are electronic ones, extrapolated to no smearing, with no zero-point, thermal or entropy terms and no spin–orbit coupling. They hold for this slab and coverage, and the slab's size wasn't varied for this case.", "These are differences between minima. No barrier was calculated, nor any decomposition of the ligands, and each gas is the one written molecule, though some would condense or form larger ones."], "doubts": ["An amorphous surface has many unlike sites, and this is one site of one small model."], "values": [{"quantity": "energy to take up the last ligand", "definition": "[the starting surface] + pyridine → [the surface with 1 py on its Al atom]", "eV": {"r²SCAN+rVV10": -1.59, "HSE06-D3(BJ)": -1.59, "rev-vdW-DF2": -1.39, "RPBE": -0.36, "ωB97M-V": -1.57}, "agreement": "The 4 methods with dispersion agree on the sign, and span 0.20 eV, or 13% of r²SCAN+rVV10's value. RPBE, without dispersion, has the same sign as r²SCAN+rVV10."}, {"quantity": "energy for the atom to leave with its ligands", "definition": "[the surface with 1 py on its Al atom] → [the surface without its Al atom and 3 F] + AlF₃(py)", "eV": {"r²SCAN+rVV10": 5.15, "HSE06-D3(BJ)": 4.89, "rev-vdW-DF2": 4.14, "RPBE": 1.61, "ωB97M-V": 5.05}, "agreement": "The 4 methods with dispersion agree on the sign, and span 1.01 eV, or 20% of r²SCAN+rVV10's value. RPBE, without dispersion, has the same sign as r²SCAN+rVV10."}, {"quantity": "energy for the atom to leave as its plain halide", "definition": "[the starting surface] → [the surface without its Al atom and 3 F] + AlF₃", "eV": {"r²SCAN+rVV10": 5.57, "HSE06-D3(BJ)": 5.24, "rev-vdW-DF2": 4.59, "RPBE": 2.79, "ωB97M-V": 5.41}, "agreement": "The 4 methods with dispersion agree on the sign, and span 0.98 eV, or 18% of r²SCAN+rVV10's value. RPBE, without dispersion, has the same sign as r²SCAN+rVV10."}, {"quantity": "energy of the whole removal from this site", "definition": "[the starting surface] + pyridine → [the surface without its Al atom and 3 F] + AlF₃(py)", "eV": {"r²SCAN+rVV10": 3.56, "HSE06-D3(BJ)": 3.3, "rev-vdW-DF2": 2.75, "RPBE": 1.26, "ωB97M-V": 3.48}, "agreement": "The 4 methods with dispersion agree on the sign, and span 0.81 eV, or 23% of r²SCAN+rVV10's value. RPBE, without dispersion, has the same sign as r²SCAN+rVV10."}, {"quantity": "energy of the vacancy's healing", "definition": "[the surface without its Al atom and 3 F] → [the surface without its Al atom and 3 F, with its other metal atoms free to change sites]", "eV": {"HSE06-D3(BJ)": -0.72, "rev-vdW-DF2": -0.57, "RPBE": -0.14, "ωB97M-V": -0.73}}], "notes": ["In the search for the surface with 1 py on its Al atom, the learned potential met a form 0.48 eV below the given one, in which a ligand was no longer bonded to the reacting atom, and which DFT didn't calculate. That form was passed over, so the state may be metastable.", "With 1 py, 1 of the surface's own O has changed site. That state's energy includes this, on which the methods can differ much.", "Around the vacancy, 1 of the surface's own O has changed site. That state's energy includes this, on which the methods can differ much.", "The energies of leaving and removal are to the vacancy at the atom's own site. Adding the energy of healing gives them once its neighbours have moved."], "states": {"about": "All of these are r²SCAN+rVV10's, unless a key names another method. An atom's number is its place in the cell, and a bonded neighbour is any atom within about 1.3 times the sum of the covalent radii. A slab's gap and edges are those of the whole thin slab at its k-points, surface states and underside included, so they aren't the material's own. Where a molecule has no bound empty level, its LUMO is a state of its box. The dipole is the whole cell's, and is positive where its positive end is on top. Numbers differ from state to state. Positions are those of the reacting atom, its ligands and their bonded neighbours, or of the atoms around a vacancy, with the vacuum along +z.", "each": [{"state": "the starting surface", "formula": "Al₃₆O₃₆F₃₆", "other_starts_relaxed_by_dft_lie_higher_by_eV": [0.05, 0.17, 0.21], "bonded_neighbours_Å": {"Al1": "F51 1.67, F59 1.93, F38 1.97, F57 2.10, O92 1.83, O83 1.92"}, "bonds_that_tie_it_to_the_surface_Å": {"Al1": [1.83, 1.92, 1.93, 1.97, 2.1]}, "bader_charges_e": {"Al1": 2.63}, "gap_eV": {"r²SCAN+rVV10": 4.72, "HSE06-D3(BJ)": 5.81}, "band_edges_from_the_vacuum_eV": {"r²SCAN+rVV10": {"highest_filled": -8.17, "lowest_empty": -3.46}, "HSE06-D3(BJ)": {"highest_filled": -9.03, "lowest_empty": -3.23}}, "dipole_e_Å": -0.18, "positions_Å": "Al1 8.30 4.44 13.32; F38 10.25 4.76 13.24; F51 8.59 3.05 14.20; F57 8.59 6.01 14.68; F59 6.50 4.71 13.95; O83 7.48 3.70 11.75; O92 8.21 5.95 12.31"}, {"state": "the surface with 1 py on its Al atom", "formula": "Al₃₆C₅H₅NO₃₆F₃₆", "other_starts_relaxed_by_dft_lie_higher_by_eV": [0.17, 0.42, 0.49, 0.73, 0.93], "bonded_neighbours_Å": {"Al1": "O92 1.80, O83 1.92, F59 1.91, F38 1.92, F57 1.93, N109 2.00"}, "bonds_that_tie_it_to_the_surface_Å": {"Al1": [1.8, 1.91, 1.92, 1.92, 1.93]}, "ligands'_bonds_to_metal_atoms_Å": ["py: N109–Al1 2.00"], "rise_from_its_starting_place_Å": 0.03, "bader_charges_e": {"Al1": 2.61, "N109": -1.47, "sum over the ligands": 0.08}, "gap_eV": {"r²SCAN+rVV10": 3.42, "HSE06-D3(BJ)": 4.65}, "band_edges_from_the_vacuum_eV": {"r²SCAN+rVV10": {"highest_filled": -7.44, "lowest_empty": -4.01}, "HSE06-D3(BJ)": {"highest_filled": -8.29, "lowest_empty": -3.64}}, "dipole_e_Å": 0.4, "positions_Å": "Al1 8.29 4.52 13.35; F38 10.19 4.72 13.15; F57 8.57 5.91 14.65; F59 6.48 4.63 13.95; O83 7.52 3.67 11.81; O92 8.14 5.98 12.30; N109 8.67 3.05 14.65; C110 9.92 2.60 14.90; C111 10.20 1.62 15.83; C112 9.15 1.06 16.55; C113 7.86 1.51 16.31; C114 7.66 2.50 15.36; H115 10.71 3.05 14.32; H116 11.22 1.29 15.96; H117 9.34 0.27 17.27; H118 7.01 1.11 16.84; H119 6.67 2.87 15.15"}, {"state": "pyridine", "formula": "C₅H₅N", "bader_charges_e": {"N1": -1.24}}, {"state": "the surface without its Al atom and 3 F", "formula": "Al₃₅O₃₆F₃₃", "other_starts_relaxed_by_dft_lie_higher_by_eV": [0.07, 0.2, 0.29, 0.48], "bonded_neighbours_Å": {"F53": "Al2 1.87, Al7 2.02, Al22 2.11", "F55": "Al20 1.65", "O79": "Al6 1.68, Al22 1.73", "F37": "Al30 1.81, Al2 2.04", "Al22": "O79 1.73, O78 1.76, O81 1.82, O70 1.88, F53 2.11", "Al2": "O77 1.79, O100 1.83, O98 1.85, F53 1.87, F37 2.04", "Al30": "O94 1.76, O83 1.76, F37 1.81, F41 1.97, F54 2.11", "Al7": "O77 1.74, O97 1.76, O70 1.77, O83 1.82, F53 2.02"}, "gap_eV": {"r²SCAN+rVV10": 4.29, "HSE06-D3(BJ)": 5.41}, "dipole_e_Å": -0.19, "positions_Å": "Al2 20.20 7.27 13.61; Al7 21.09 7.03 10.95; Al22 18.78 5.18 10.91; Al30 23.31 5.81 12.74; F37 21.96 6.26 13.87; F53 20.14 5.91 12.34; F55 18.23 4.63 14.16; O79 19.24 3.65 11.57"}, {"state": "AlF₃(py)", "formula": "AlC₅H₅NF₃", "bonded_neighbours_Å": {"Al1": "F3 1.66, F2 1.66, F4 1.66, N5 1.96"}, "bader_charges_e": {"Al1": 2.6, "F2": -0.88, "F3": -0.89, "F4": -0.88, "N5": -1.46}, "homo_lumo_gap_eV": {"r²SCAN+rVV10": 4.94, "HSE06-D3(BJ)": 5.73}, "positions_Å": "Al1 7.55 10.68 7.07; F2 8.73 11.15 6.01; F3 6.24 9.94 6.37; F4 7.18 11.69 8.33; N5 8.46 9.22 8.02; C6 9.39 8.49 7.39; C7 10.02 7.43 8.02; C8 9.68 7.12 9.33; C9 8.72 7.89 9.98; C10 8.13 8.94 9.29; H11 9.62 8.78 6.38; H12 10.77 6.86 7.48; H13 10.16 6.30 9.84; H14 8.44 7.69 11.00; H15 7.39 9.58 9.74"}, {"state": "AlF₃", "formula": "AlF₃", "bonded_neighbours_Å": {"Al1": "F4 1.63, F3 1.63, F2 1.63"}, "bader_charges_e": {"Al1": 2.6, "F4": -0.87}}, {"state": "the surface without its Al atom and 3 F, with its other metal atoms free to change sites", "formula": "Al₃₅O₃₆F₃₃", "other_starts_relaxed_by_dft_lie_higher_by_eV": [0.17, 0.2, 0.35, 0.63, 0.95, 1.04], "bonded_neighbours_Å": {"Al34": "F50 1.65, O79 1.75, O88 1.78, O98 1.83", "F50": "Al34 1.65", "O88": "Al34 1.78, Al7 1.92, Al2 2.00, Al22 2.03", "O79": "Al34 1.75, Al6 1.76, Al22 1.91", "Al2": "O77 1.76, O98 1.86, O88 2.00, F54 1.80, F37 1.88", "F37": "Al30 1.85, Al2 1.88", "Al20": "F40 1.66, O81 1.78, O86 1.79, O98 1.84", "Al30": "O83 1.74, O94 1.74, F37 1.85, F41 1.93, F55 2.10"}, "gap_eV": {"r²SCAN+rVV10": 4.68, "HSE06-D3(BJ)": 5.76}, "dipole_e_Å": -0.18}]}, "run_times": ["r²SCAN+rVV10 relaxation in our DFT code, with the learned potential PET-MAD choosing the steps, 23 runs (104 to 119 atoms): 40 to 389 s each on 16 vCPUs (AMD EPYC, AMD EPYC 9755, Intel Xeon, Intel Xeon 6975P-C).", "r²SCAN+rVV10 single point in our DFT code, with a search for lower electronic states, 23 runs (104 to 119 atoms): 45 to 362 s each on 16 vCPUs (AMD EPYC, AMD EPYC 9755, Intel Xeon).", "search for low forms with the learned potential PET-MAD and D3(BJ), 9 runs (104 to 119 atoms): 757 to 5,637 s each on 16 vCPUs (AMD EPYC).", "search for low forms with the learned potential PET-MAD and D3(BJ) (108 atoms): 3,454 s on 32 vCPUs (AMD EPYC).", "rev-vdW-DF2 single point in our DFT code, with a search for lower electronic states, 4 runs (104 to 119 atoms): 74 to 115 s each on 16 vCPUs (AMD EPYC 9755).", "RPBE single point in our DFT code, with a search for lower electronic states, 4 runs (104 to 119 atoms): 40 to 67 s each on 16 vCPUs (AMD EPYC 9755).", "HSE06-D3(BJ) single point in our DFT code, with a search for lower electronic states, 4 runs (104 to 119 atoms): 12 to 19 s each on one H100.", "ωB97M-V single point in our DFT code, with a search for lower electronic states, 4 runs (104 to 119 atoms): 28 to 35 s each on one H100.", "search for a molecule's low forms with the learned potential OrbMol-v2, 3 runs (4 to 15 atoms): 21 to 45 s each on 8 vCPUs (AMD EPYC, Intel Xeon).", "r²SCAN+rVV10 relaxation of a molecule in our DFT code, with the learned potential OrbMol-v2 choosing the steps, 3 runs (4 to 15 atoms): 13 to 208 s each on 16 vCPUs (AMD EPYC).", "r²SCAN+rVV10 single point of a molecule in our DFT code, with a search for lower electronic states, 3 runs (4 to 15 atoms): 29 to 162 s each on 8 vCPUs (AMD EPYC).", "rev-vdW-DF2 single point of a molecule in our DFT code, with a search for lower electronic states, 3 runs (4 to 15 atoms): 18 to 45 s each on 8 vCPUs (AMD EPYC).", "RPBE single point of a molecule in our DFT code, with a search for lower electronic states, 3 runs (4 to 15 atoms): 10 to 27 s each on 8 vCPUs (AMD EPYC).", "HSE06-D3(BJ) single point of a molecule in our DFT code, with a search for lower electronic states, 2 runs (4 to 11 atoms): 20 to 37 s each on 8 vCPUs (AMD EPYC).", "ωB97M-V single point of a molecule in our DFT code, with a search for lower electronic states, 2 runs (4 to 11 atoms): 63 to 92 s each on 8 vCPUs (AMD EPYC).", "HSE06-D3(BJ) single point of a molecule in our DFT code, with a search for lower electronic states (15 atoms): 14 s on one H100.", "ωB97M-V single point of a molecule in our DFT code, with a search for lower electronic states (15 atoms): 16 s on one H200."]}